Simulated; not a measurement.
{"material": "amorphous SiO₂/largely crystalline HfO₂ with an oxide layer of 75% Ta and 25% Pr", "family": "dipole layers between amorphous silica and largely crystalline hafnia", "design": {"dopant": "Pr", "codopant": "Ta", "share": 75}, "added_cations_1e14_per_cm2": {"Pr": 1.81, "Ta": 5.44}, "method": "Learned potentials made this structure. NEP89 quenched the two films, and PET-MAD relaxed them, and then, with every mass set to 25 u, melted the middle of the stack at 5000 K, held it at 3200 K for 4.5 ps, cooled it to 1400 K in 9 ps and then to 100 K, and relaxed it. r²SCAN in our DFT code at 500 eV (PAW, Γ point, dipole correction) then relaxed it for up to 12 steps, towards 0.12 eV/Å. Atoms tagged 0 stayed where the potentials put them, and those tagged 2 moved as one body. The undoped stacks' and crystalline oxides' values were calculated beforehand in our DFT code, with the same PAW files. A threshold shift is the vacuum step of a blank, which is the same stack with a layer of HfO₂, less this stack's. The learned potential is poor for open 4f shells, so it melted La in place of Pr, and only the DFT relaxation tells the two apart. There Pr is trivalent, with its 4f electrons held in the core, so their levels are left out of the gap.", "check_against_measurements": "This method missed its check: for six elements, differences between mean shifts were 0.32 V off, where 0.25 was allowed and predicting no change gives 0.44. That supports a large change's direction, and not its size. The other quantities are unchecked. No measured shift was compared for Pr.", "limits": "There is no silicon channel, gate metal or fixed charge, and the layer was put at the interface by hand. The potentials have no explicit long-range electrostatics. PET-MAD's energies favour large dipoles more than r²SCAN's do, so it probably exaggerates differences between layers. The slab's free faces can set its gap. The melt's height is fixed by an assumed volume for each oxide, which the added thickness mostly repeats.", "note": "This is one small glass. Its step scatters from glass to glass by 0.6 to 1.2 V, depending on the layer, so only the mean of many is a prediction. A state's shares are as our DFT code divides it among the atoms, and another division would give other shares.", "caution": "Some of these results are doubtful; see the notes after them.", "zero_of_the_shifts": "The blank only adds HfO₂ to HfO₂, which should shift nothing, yet its vacuum step lies 0.26 ± 0.05 V from that of the stack with no layer, for an unknown cause. So the zero of these shifts is unsure by about that much, and those from the blank were mostly more negative than the measured ones. This layer's mean shift is negative from the blank and positive from the stack with no layer, so the calculation doesn't show which way it moves a threshold.", "threshold_shift_of_all_cells_V": {"mean": -0.26, "standard_error": 0.074, "cells": 127, "mean_from_the_stack_with_no_layer": 0.009}, "r2SCAN": {"vacuum_step_hafnia_less_silica_eV": -1.528, "slab_gap_eV": 4.186, "highest_filled_state_shares": {"O": 0.95, "Si": 0.02, "Hf": 0.02, "Ta": 0.01, "Pr": 0.01}, "lowest_empty_state_shares": {"O": 0.39, "Si": 0.0, "Hf": 0.6, "Ta": 0.01, "Pr": 0.0}, "threshold_shift_V": 0.426, "largest_force_left_eV_per_angstrom": 0.1, "dopants": {"Pr": {"effective_coordination_number": 5.61, "oxygen_bond_angstrom": 2.423, "share_of_its_oxygens_on_Si": 0.2, "share_of_its_oxygens_on_Hf": 0.3}, "Ta": {"effective_coordination_number": 4.37, "oxygen_bond_angstrom": 1.891, "share_of_its_oxygens_on_Si": 0.32, "share_of_its_oxygens_on_Hf": 0.5}}, "Si_O_Si_bridges": 41, "oxygens_on_one_Si": 14, "O_O_bonds": 0}, "structure_from_the_learned_potentials": {"cell_angstrom": [10.5, 10.5, 30.0], "elements": "O Si O Si O O Si Si O Si O Si O O O O Si O O O O Si Si O O O Si O O O O O Si O O O O Si O O O O Si O O Si Si Si O O O Si O O Si O O O O O O Si Si O O O O O Si Si Si Si O O O O O Hf O Hf O Hf O O O O Hf O O O Hf O O O Hf Hf O O O O O Hf O O O Hf O O O O O Hf Hf Hf Hf Hf Hf O O Hf O O O O Hf Hf O Hf O O Hf O Hf O O O O Hf Hf Hf O O O O O O O O O O Ta O Ta Ta O Pr O O Ta O O O O Ta O Pr O Ta O O", "tags": "11000111100000111010100001100110101010001001010000001100100111111111110012121112111122121221121111122122122212211212212221221212222211112212121111111111111111111111111111", "positions_angstrom": [[3.142, 2.93, 16.122], [7.47, 2.591, 11.248], [5.775, 4.204, 5.704], [0.482, 7.724, 6.348], [7.397, 4.171, 7.714], [3.088, 4.025, 10.189], [5.501, 9.354, 11.137], [3.19, 1.713, 17.256], [6.501, 3.463, 12.213], [7.151, 4.893, 6.267], [1.87, 5.605, 8.583], [2.647, 4.184, 8.593], [4.549, 8.046, 6.605], [10.038, 4.964, 7.579], [8.773, 3.494, 10.974], [6.624, 5.325, 10.51], [6.375, 6.779, 9.928], [0.224, 9.252, 5.803], [7.772, 7.581, 9.695], [6.677, 8.81, 7.718], [6.837, 2.404, 9.773], [1.114, 0.074, 6.256], [10.056, 5.0, 5.948], [2.691, 8.866, 8.509], [0.391, 0.531, 7.624], [2.1, 5.976, 11.832], [3.086, 4.696, 11.679], [0.072, 7.45, 7.923], [1.223, 1.496, 5.475], [10.246, 5.59, 10.084], [0.78, 1.096, 12.27], [8.544, 4.627, 5.443], [2.555, 9.573, 9.984], [0.797, 4.043, 5.467], [2.744, 3.622, 12.899], [3.434, 2.932, 5.759], [6.647, 9.938, 10.102], [5.918, 7.465, 7.236], [4.088, 4.281, 7.858], [10.306, 6.548, 5.465], [6.897, 6.092, 12.947], [8.363, 1.619, 7.809], [0.286, 5.98, 8.604], [0.764, 3.098, 10.592], [2.669, 10.062, 6.309], [0.742, 0.379, 16.454], [9.507, 0.617, 8.431], [7.537, 9.067, 9.064], [5.611, 6.534, 8.529], [2.092, 7.518, 6.296], [8.942, 9.605, 8.536], [4.738, 3.371, 6.661], [7.719, 1.252, 12.112], [9.858, 1.062, 9.95], [7.131, 2.637, 8.199], [1.788, 3.089, 7.721], [10.402, 6.574, 14.281], [5.706, 2.26, 7.432], [6.842, 6.506, 6.299], [7.119, 1.1, 15.125], [3.998, 9.779, 10.706], [0.742, 1.456, 10.696], [6.136, 5.027, 12.026], [5.513, 7.728, 10.937], [4.547, 5.219, 12.106], [9.949, 2.641, 14.001], [5.893, 9.848, 12.627], [1.929, 0.594, 9.993], [0.082, 1.174, 13.723], [10.172, 4.24, 11.016], [1.808, 2.898, 6.083], [3.081, 8.616, 6.943], [0.042, 5.225, 18.674], [1.938, 8.864, 24.553], [9.544, 7.809, 20.032], [5.438, 8.862, 24.549], [3.728, 10.061, 19.094], [0.203, 6.196, 20.427], [3.263, 6.864, 15.6], [3.689, 2.465, 24.115], [8.948, 10.402, 20.88], [3.788, 0.995, 20.373], [6.169, 2.877, 17.338], [7.972, 9.671, 16.97], [3.691, 3.934, 22.724], [7.19, 3.933, 22.733], [8.9, 4.127, 18.566], [1.947, 6.421, 24.497], [1.608, 7.799, 20.478], [0.188, 3.937, 22.736], [7.188, 2.46, 24.119], [1.931, 0.134, 20.9], [5.102, 7.639, 20.183], [8.938, 6.42, 24.504], [3.346, 6.595, 20.197], [7.313, 1.148, 20.447], [1.656, 1.238, 17.502], [10.371, 9.624, 18.472], [1.986, 5.227, 20.877], [1.942, 3.613, 24.545], [7.192, 1.208, 22.533], [5.482, 9.248, 18.933], [3.697, 6.463, 22.538], [0.181, 1.211, 22.538], [7.134, 5.017, 18.867], [5.441, 5.052, 23.021], [0.186, 9.183, 22.739], [7.191, 6.461, 22.542], [6.73, 0.385, 18.675], [3.687, 9.182, 22.732], [8.936, 3.612, 24.553], [0.331, 9.476, 20.363], [6.764, 4.112, 15.802], [3.69, 7.714, 24.125], [8.473, 7.072, 13.64], [0.188, 7.716, 24.132], [8.938, 5.053, 23.028], [8.451, 2.309, 19.223], [5.44, 1.169, 24.485], [7.189, 7.713, 24.129], [3.687, 1.208, 22.533], [5.603, 2.392, 20.441], [7.191, 9.18, 22.734], [5.44, 6.418, 24.498], [5.389, 3.752, 19.012], [0.187, 2.465, 24.123], [4.164, 5.281, 18.623], [5.439, 10.296, 23.016], [0.19, 6.463, 22.547], [8.936, 8.864, 24.557], [1.937, 10.3, 23.022], [5.436, 3.611, 24.545], [6.975, 6.402, 20.421], [9.23, 7.133, 17.032], [5.39, 3.494, 14.512], [8.84, 5.277, 20.83], [1.937, 1.173, 24.489], [8.937, 10.3, 23.022], [7.851, 1.236, 17.069], [1.942, 5.053, 23.023], [8.332, 5.111, 14.794], [8.935, 1.17, 24.496], [9.607, 7.731, 12.153], [5.459, 5.156, 20.857], [9.413, 0.067, 13.757], [5.54, 10.394, 20.889], [9.753, 0.972, 16.623], [7.653, 8.736, 14.216], [1.203, 0.904, 14.884], [5.793, 5.627, 16.464], [0.997, 7.485, 12.28], [4.06, 0.557, 16.584], [8.812, 8.515, 18.118], [7.503, 0.052, 13.626], [3.878, 1.069, 13.814], [3.378, 9.549, 15.027], [7.219, 7.96, 19.071], [0.802, 4.596, 15.751], [4.292, 6.673, 17.093], [5.066, 8.364, 17.136], [1.284, 9.348, 16.28], [3.693, 2.334, 18.718], [2.769, 7.145, 18.246], [10.102, 4.498, 14.418], [1.837, 8.441, 13.54], [0.987, 6.871, 16.503], [1.558, 8.575, 10.818], [3.707, 2.768, 14.319], [10.373, 4.808, 12.51], [8.548, 3.431, 16.74]]}, "structure_after_r2SCAN": {"cell_angstrom": [10.5, 10.5, 30.0], "elements": "O Si O Si O O Si Si O Si O Si O O O O Si O O O O Si Si O O O Si O O O O O Si O O O O Si O O O O Si O O Si Si Si O O O Si O O Si O O O O O O Si Si O O O O O Si Si Si Si O O O O O Hf O Hf O Hf O O O O Hf O O O Hf O O O Hf Hf O O O O O Hf O O O Hf O O O O O Hf Hf Hf Hf Hf Hf O O Hf O O O O Hf Hf O Hf O O Hf O Hf O O O O Hf Hf Hf O O O O O O O O O O Ta O Ta Ta O Pr O O Ta O O O O Ta O Pr O Ta O O", "tags": "11000111100000111010100001100110101010001001010000001100100111111111110012121112111122121221121111122122122212211212212221221212222211112212121111111111111111111111111111", "positions_angstrom": [[3.138, 2.76, 16.066], [7.494, 2.546, 11.225], [5.775, 4.204, 5.704], [0.482, 7.724, 6.348], [7.397, 4.171, 7.714], [3.104, 4.007, 10.178], [5.483, 9.302, 11.13], [3.191, 1.516, 17.157], [6.573, 3.444, 12.206], [7.151, 4.893, 6.267], [1.87, 5.605, 8.583], [2.647, 4.184, 8.593], [4.549, 8.046, 6.605], [10.038, 4.964, 7.579], [8.797, 3.436, 10.9], [6.66, 5.311, 10.506], [6.393, 6.759, 9.921], [0.224, 9.252, 5.803], [7.779, 7.576, 9.682], [6.677, 8.81, 7.718], [6.821, 2.379, 9.765], [1.114, 0.074, 6.256], [10.056, 5.0, 5.948], [2.691, 8.866, 8.509], [0.391, 0.531, 7.624], [2.126, 5.91, 11.838], [3.117, 4.634, 11.685], [0.072, 7.45, 7.923], [1.223, 1.496, 5.475], [10.256, 5.566, 10.083], [0.817, 1.064, 12.224], [8.544, 4.627, 5.443], [2.532, 9.517, 9.993], [0.797, 4.043, 5.467], [2.78, 3.526, 12.865], [3.434, 2.932, 5.759], [6.62, 9.91, 10.103], [5.918, 7.465, 7.236], [4.088, 4.281, 7.858], [10.306, 6.548, 5.465], [6.916, 6.038, 12.972], [8.363, 1.619, 7.809], [0.286, 5.98, 8.604], [0.793, 3.06, 10.518], [2.669, 10.062, 6.309], [0.795, 0.161, 16.349], [9.507, 0.617, 8.431], [7.537, 9.067, 9.064], [5.611, 6.534, 8.529], [2.092, 7.518, 6.296], [8.942, 9.605, 8.536], [4.738, 3.371, 6.661], [7.73, 1.201, 12.078], [9.86, 1.031, 9.953], [7.131, 2.637, 8.199], [1.788, 3.089, 7.721], [10.468, 6.456, 14.237], [5.706, 2.26, 7.432], [6.842, 6.506, 6.299], [7.18, 0.983, 15.077], [3.965, 9.699, 10.742], [0.765, 1.422, 10.657], [6.171, 4.995, 12.016], [5.524, 7.681, 10.946], [4.579, 5.161, 12.106], [9.98, 2.518, 13.983], [5.891, 9.772, 12.626], [1.938, 0.546, 9.963], [0.107, 1.057, 13.666], [10.194, 4.182, 10.967], [1.808, 2.898, 6.083], [3.081, 8.616, 6.943], [0.063, 4.975, 18.522], [1.96, 8.479, 24.422], [9.56, 7.466, 19.907], [5.46, 8.477, 24.418], [3.777, 9.785, 18.928], [0.235, 5.865, 20.305], [3.295, 6.684, 15.473], [3.711, 2.08, 23.984], [8.965, 10.042, 20.746], [3.799, 0.671, 20.241], [6.219, 2.598, 17.255], [7.998, 9.414, 16.876], [3.713, 3.549, 22.594], [7.213, 3.548, 22.603], [8.934, 3.836, 18.503], [1.969, 6.036, 24.367], [1.635, 7.441, 20.35], [0.21, 3.552, 22.606], [7.21, 2.075, 23.989], [1.968, -0.242, 20.768], [5.128, 7.293, 20.1], [8.96, 6.035, 24.374], [3.383, 6.223, 20.068], [7.339, 0.82, 20.331], [1.671, 1.014, 17.431], [10.433, 9.242, 18.334], [2.011, 4.864, 20.742], [1.964, 3.228, 24.414], [7.215, 0.823, 22.403], [5.511, 8.919, 18.872], [3.719, 6.077, 22.408], [0.203, 0.826, 22.408], [7.156, 4.719, 18.749], [5.463, 4.666, 22.891], [0.208, 8.798, 22.609], [7.214, 6.076, 22.412], [6.761, 0.058, 18.582], [3.709, 8.797, 22.602], [8.959, 3.226, 24.422], [0.357, 9.122, 20.236], [6.815, 3.819, 15.69], [3.712, 7.328, 23.995], [8.504, 6.967, 13.696], [0.21, 7.331, 24.002], [8.961, 4.667, 22.898], [8.485, 1.99, 19.126], [5.462, 0.783, 24.354], [7.211, 7.328, 23.998], [3.71, 0.822, 22.403], [5.638, 2.05, 20.318], [7.213, 8.795, 22.604], [5.462, 6.033, 24.368], [5.406, 3.439, 18.907], [0.209, 2.079, 23.992], [4.208, 4.989, 18.485], [5.462, 9.911, 22.885], [0.213, 6.078, 22.417], [8.959, 8.478, 24.426], [1.959, 9.914, 22.891], [5.458, 3.225, 24.415], [6.983, 6.068, 20.294], [9.239, 6.902, 16.84], [5.398, 3.212, 14.442], [8.877, 4.898, 20.69], [1.959, 0.787, 24.359], [8.959, 9.915, 22.892], [7.896, 0.984, 17.025], [1.964, 4.668, 22.892], [8.374, 4.936, 14.769], [8.957, 0.784, 24.365], [9.568, 7.628, 12.172], [5.47, 4.805, 20.727], [9.45, -0.061, 13.661], [5.554, 10.04, 20.769], [9.786, 0.679, 16.553], [7.669, 8.65, 14.2], [1.229, 0.751, 14.811], [5.82, 5.336, 16.318], [0.972, 7.391, 12.251], [4.071, 0.38, 16.469], [8.815, 8.221, 17.993], [7.535, -0.051, 13.566], [3.828, 0.866, 13.704], [3.455, 9.337, 14.918], [7.238, 7.628, 18.962], [0.895, 4.468, 15.675], [4.337, 6.401, 16.948], [5.124, 8.079, 17.042], [1.386, 9.151, 16.159], [3.7, 2.077, 18.64], [2.821, 6.854, 18.128], [10.156, 4.375, 14.376], [1.824, 8.382, 13.463], [1.053, 6.708, 16.455], [1.511, 8.504, 10.778], [3.69, 2.553, 14.254], [10.407, 4.702, 12.473], [8.595, 3.173, 16.676]]}, "notes_on_the_results": {"known_limit": "Where our DFT code holds a lanthanide's 4f shell in the core, it uses pslibrary's PAW files with an added f projector. That projector was set by agreement with VASP, so a repeat in VASP isn't wholly independent. "}, "run_times": ["melt and quench of 2 cells with the learned potential PET-MAD, 64 runs (170 atoms): 3,091 to 5,997 s each on 4 vCPUs (AMD EPYC, Intel Xeon).", "r²SCAN relaxation in our DFT code, 128 runs (170 atoms): 136 to 836 s each on 16 vCPUs (AMD EPYC, Intel Xeon).", "HSE06 single point in our DFT code, 4 runs (170 atoms): 491 to 578 s each on 16 vCPUs (AMD EPYC)."]}